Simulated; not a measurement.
{"formula": "CuHg2AlTe4", "space_group": "Pmn2_1", "property": "point defect", "of": {"defect": "Li on Hg's site"}, "method": {"name": "HSE06 supercell at one k-point, with the atoms held where r²SCAN+rVV10 left them after a search in PBEsol, and corrected for its size", "program": "VASP 6.6.1, with our DFT code for the band gap and the permittivities, and pydefect 0.10.1 for the correction"}, "notes": ["Charges from +1 to −1 were calculated, in a supercell of 48 atoms whose images lie 10.6 Å apart. There, at one mean-value k-point, away from Γ, VASP relaxed eight defect structures with PBEsol, and then, with r²SCAN+rVV10, the best at each charge that the defect held. A relaxation stops, often at its first step in the second functional, once it is predicted to gain under 4 meV more in the first or 8 meV in the second, and that gain is counted. One that runs out of steps may have up to 50 meV left. The size correction (after Kumagai and Oba) uses a static permittivity of 13.6 to 15.5 by axis, from our DFT code's perturbation theory with r²SCAN. That functional gives this crystal a direct gap of only 0.54 eV, so the permittivity is a rough one, from a coarse k-mesh that avoids the points of high symmetry.", "Only the nearest neighbours are listed, so longer bonds may be left out.", "A shallow level's depth isn't the hybrid's own, since the model takes its mass and permittivity from the study in r²SCAN.", "The remaining notes are on the crystal's structure and ground state.", "The ground state's two gaps alone don't show whether spin–orbit coupling has inverted the bands.", "r²SCAN+rVV10 puts Cu's and Ag's filled d levels too high, so such a compound's gap is typically 0.6 to 1.1 eV too narrow, and can close.", "With spin–orbit coupling a gap in r²SCAN+rVV10 is usually too narrow, unless the bands are inverted, so it needn't be nearer the real one than the gap without."], "caution": "Some of these results are doubtful; see the notes after them.", "values": {"host_band_gap_eV": 1.01, "stable_charges": [0, -1], "transition_levels": [{"charges": "0/-1", "above_valence_band_eV": 0.03, "below_conduction_band_eV": 0.98, "kind": "shallow acceptor"}]}, "structure": {"cell": {"a": 8.758, "b": 7.67, "c": 7.291}, "sites": [["Cu", "2a", 0, 0.1577, 0], ["Hg", "4b", 0.2475, 0.3282, 0.4918], ["Al", "2a", 0, 0.8324, 0.4999], ["Te", "2a", 0, 0.1446, 0.6475], ["Te", "2a", 0, 0.8524, 0.1398], ["Te", "4b", 0.244, 0.3191, 0.1053]], "relaxed_in": "r²SCAN+rVV10", "starting_structure": "a calculated one from the Alexandria database"}, "ground_state": {"method": "r²SCAN+rVV10", "program": "our DFT code", "energy_above_hull_meV_per_atom": 7, "magnetic_order": "none"}, "notes_on_the_results": {"notes": ["VASP then ran HSE06 on two of the defect's structures and on the perfect cell, with the atoms held. Those are the states that were stable in r²SCAN or might become so, and the hybrid hasn't tested any other charge. The valence-band top is the perfect cell's highest level, moved by r²SCAN's step from its k-point to the true top, and the gap of 1.0 eV is HSE06's by our DFT code. These values leave out spin–orbit coupling, which narrows the ground state's gap by 0.19 eV.", "As the Fermi level rises through the gap, the defect's charge goes from 0 to −1. (0/−1) is shallow: no deeper state of its hole was found, and a hydrogen-like model with a calculated band mass of 0.52 free-electron masses binds it by roughly 0.033 eV. No positive state was found to be stable in the gap.", "Counting from the valence-band top, the study from r²SCAN+rVV10's energies, in the same gap, has (0/−1) shallow, about 0.033 eV from the valence-band top by a hydrogen-like model.", "At a charge of −1, it has 4 Te at 2.73 Å, where Hg had 4 Te at 2.82 Å.", "In HSE06 some of the charge is in a band at a charge of 0, so that state is left out.", "These further numbers aren't settled. A state at a charge of 0 isn't counted, since some of the charge is in a band. If it is counted, then by HSE06's own states, at 0 and −1, (0/−1) lies 0.02 eV above the valence-band top. The energy of so spread a hole depends on the cell. At its one k-point, the perfect crystal's highest filled level lies 0.17 eV below the valence-band top, and the hole gains up to 0.09 eV by exchange with itself."], "on_the_method": {"known_error": "Only two deep acceptors' levels were checked, which were 0.06 and 0.13 eV deeper than measured."}}, "run_times": {"this_property": ["Our DFT code, r²SCAN single point, 2 runs (16 atoms): 10 s (24 k-points) and 51 s (96 k-points) on 4 vCPUs.", "Our DFT code, r²SCAN single point with band energies, 2 runs (16 atoms): 12 s (54 k-points, bands at 4 k-points) and 19 s (48 k-points, bands at 74 k-points) on 16 vCPUs (Intel Xeon).", "Our DFT code, r²SCAN single point with band energies (16 atoms, 48 k-points, bands at 4 k-points): 52 s on 4 vCPUs (Intel Xeon Platinum 8488C).", "Our DFT code, HSE06 single point with band energies (16 atoms, 36 k-points, bands at 1 k-point): 3.7 min on 32 vCPUs (Intel Xeon).", "Our DFT code, HSE06 single point (16 atoms, 36 k-points): 1.9 min on 32 vCPUs (Intel Xeon).", "Our DFT code, r²SCAN DFPT permittivity and Born charges with their ground state (16 atoms, 3×3×3 k-mesh): 8.8 min on 16 vCPUs (AMD EPYC).", "Our DFT code, r²SCAN DFPT Γ-point phonons with their ground state (16 atoms, 3×3×3 k-mesh): 1.7 h on 16 vCPUs (AMD EPYC).", "pydefect, finite-size charge corrections, 8 runs: 2 to 4 s each on 4 vCPUs, summing to 26 s.", "Its runs, timed or not, include those on the perfect crystal, and the semilocal search for the defect's structures."]}}